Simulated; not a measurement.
{"formula": "Ca2Ni3Ga", "space_group": "P6_3/mmc", "property": "Bader charges", "method": {"name": "r²SCAN, with Bader's analysis of the density", "program": "our DFT code", "known_error": "In our tests on over 100 crystals, our DFT code's and VASP's mean charges of an element differed by 0.01 e in the median, and by about 0.3 e at most, in perchlorates, where our DFT code's match a calculation with all the electrons."}, "notes": ["A Bader charge is not an oxidation state: in a salt it's usually smaller, and in an alloy it also counts how the atoms share the space.", "Our own script averages the atoms' charges, and gives any maximum of the density on a bond between two like atoms of a non-metal or metalloid to those atoms.", "Electrons between the atoms, as in an electride, count as an atom's unless the density has a maximum there."], "structure": {"cell": {"a": 5.239, "c": 8.11}, "sites": [["Ca", "4f", "1/3", "2/3", 0.0642], ["Ni", "6h", 0.8326, 0.6652, 0.25], ["Ga", "2a", 0, 0, 0]], "relaxed_in": "r²SCAN", "starting_structure": "a calculated one from the Alexandria database"}, "values": {"mean_charges_e": {"Ca": 1.25, "Ni": -0.72, "Ga": -0.35}, "mean_basin_volumes_Å3": {"Ca": 12.9, "Ni": 17.6, "Ga": 17.9}}, "ground_state": {"method": "r²SCAN", "program": "our DFT code", "energy_above_hull_meV_per_atom": 46, "magnetic_order": "none"}, "run_times": {"this_property": ["Our DFT code, r²SCAN single point with Bader charges (12 atoms, 600 k-points): 42 s on 4 vCPUs (Intel Xeon)."]}}